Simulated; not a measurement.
{"formula": "HfSnO4", "space_group": "I-4m2", "property": "core-level shift in X-ray photoemission", "of": {"line": "Hf 4f", "reference": "hafnium, in space group 194"}, "method": {"name": "r²SCAN without spin–orbit coupling, with a core electron taken out of one atom in a supercell of 54 atoms, and the valence electrons relaxed (ΔSCF). Our own script subtracts the reference crystal's result", "program": "VASP 6.6.1, with our DFT code and pydefect 0.10.1 for a charged supercell's images", "known_error": "In our tests on 16 lines of oxides with a gap, 11 shifts were 0.4 to 1.5 eV above the measured ones, by 1.1 on average, and the others, which were Ti's and those of the narrow-gap Bi₂O₂Se, were up to 0.8 below them."}, "notes": ["The hole leaves the supercell charged. The screening part includes a correction of +0.60 eV for its periodic images, with the electrons' permittivity of 3.8 that our DFT code gives in r²SCAN.", "Counted from the valence band's top, as the known error's measurements of such crystals are too, a shift tells as much of that top as of the atom's charge. Counted from the Fermi level, as most spectra are, the line would lie higher by up to that top's real distance from the conduction band. The top is r²SCAN's, whose error differs between kinds of state, so a small shift between two crystals with unlike tops may be the functional's.", "A positive shift is a higher binding energy than the reference's. The initial-state part is from the level's depth in the ground state, and the screening part is positive where the hole is screened less well than in the reference. Satellites, vibrations and surfaces are left out.", "The level's depth is from the crystal's own cell, and the screening part from two runs of the supercell with the same settings, with the hole and without. There the hole's atom is a species of its own, and the others may have softer PAW files.", "The reference was calculated at its measured structure.", "The remaining notes are on the crystal's structure and ground state.", "The gap in r²SCAN is typically 20 to 30% too narrow, by our tests."], "values": {"binding_energy_from_the_valence_band_top_eV": 13.91, "binding_energy_shift_eV": -0.29, "initial_state_part_eV": -2.41, "screening_part_eV": 2.12, "counted_from": "the valence band's top", "reference_counted_from": "the Fermi level"}, "structure": {"cell": {"a": 3.962, "c": 10.615}, "sites": [["Hf", "2a", 0, 0, 0], ["Sn", "2c", 0, 0.5, 0.25], ["O", "4e", 0, 0, 0.202], ["O", "4f", 0, 0.5, 0.0521]], "relaxed_in": "r²SCAN", "starting_structure": "a calculated one from the Alexandria database"}, "ground_state": {"method": "r²SCAN", "program": "our DFT code", "energy_above_hull_meV_per_atom": 75, "magnetic_order": "none"}, "notes_on_the_results": {"notes": ["The remaining notes are on the crystal's structure and ground state.", "Another structure of this formula, one from Alexandria in space group I4_1md, lies 26 meV per atom below the crystal."]}, "run_times": {"this_property": ["Our DFT code, r²SCAN DFPT permittivity and Born charges with their ground state (6 atoms, 128 k-points, further k-points of its own for the field's response): 11 s on 4 vCPUs (Intel Xeon).", "pydefect, image-charge correction: 2 s on 4 vCPUs (Intel Xeon).", "Its runs, timed or not, include those on its reference."]}}